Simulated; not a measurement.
{"formula": "Ti6MoAl", "space_group": "R-3m", "property": "orbital make-up of the electronic states", "method": {"name": "r²SCAN, with Löwdin's projections of the states", "program": "our DFT code", "known_error": "In our tests on 61 crystals, our DFT code and VASP agreed within 0.05 eV on a centre and 1 point on a share nine times in ten, but another choice of orbitals often changes a share by 10 to 60% of itself, and typically moves a centre by 0.1 eV, or by 0.3 for an early metal's d and 0.7 for a metal's p."}, "notes": ["Our DFT code projects the states on free atoms' orbitals, made orthogonal by Löwdin's method, and our own script averages over energy, so counts and shares are approximate.", "A shell's centre is the mean energy of the middle 80% of its filled states, over all its element's atoms, and its marks are the means around their 10% and 90% points. Its count includes its share of the bonds, so a formally empty shell has one too.", "Energies are from the Fermi level, and states are counted down to −17 eV. A shell may have gaps between its marks, so its centre is a mean and needn't be a level. Weight in a distant band can pull a mark far out, and the centre too.", "Densities of states are of both spins, and are converged to about 5%, except beside narrow peaks and in dips. Those at the Fermi level are averaged over about 0.1 eV, so beside a steep edge they take in its tail.", "The rest of the states lies in shells that aren't named, such as most elements' outer s, or in no orbital, as between the atoms. Most metals' empty p shells aren't projected on, so their neighbours' counts and shares take in part of that weight.", "The remaining notes are on the crystal's structure and ground state.", "r²SCAN can give a metal moments that are too large, or that the real one lacks, and can choose the wrong order."], "values": {"filled_shells": {"Ti 3d": {"electrons_per_atom": 2.9, "centre_eV": -1.24, "lower_mark_eV": -2.8, "upper_mark_eV": -0.3}, "Mo 4d": {"electrons_per_atom": 5.5, "centre_eV": -1.6, "lower_mark_eV": -2.7, "upper_mark_eV": -0.6}, "Al 3p": {"electrons_per_atom": 2.8, "centre_eV": -2.25, "lower_mark_eV": -4.1, "upper_mark_eV": -0.7}}, "states_at_the_fermi_level_per_eV_per_atom": 0.92, "mean_states_per_eV_per_atom_in_ranges_from_the_fermi_level": {"−1.5 to 0 eV": 1.38, "−0.3 to 0 eV": 1.16, "0 to 0.3 eV": 0.75, "0 to 1.5 eV": 0.94}, "shares_at_the_fermi_level_percent": {"Ti 3d": 72, "Mo 4d": 8, "Al 3p": 5, "the rest": 14}, "states_at_the_fermi_level_per_eV_per_atom_of_its_element": {"Ti 3d": 0.89, "Mo 4d": 0.61, "Al 3p": 0.4}}, "structure": {"cell": {"a": 4.583, "c": 22.28}, "sites": [["Ti", "6c", 0, 0, 0.1195], ["Ti", "6c", 0, 0, 0.2466], ["Ti", "6c", 0, 0, 0.369], ["Mo", "3a", 0, 0, 0], ["Al", "3b", 0, 0, 0.5]], "relaxed_in": "r²SCAN", "starting_structure": "a calculated one from the Alexandria database"}, "ground_state": {"method": "r²SCAN", "program": "our DFT code", "energy_above_hull_meV_per_atom": 44, "magnetic_order": "antiferromagnetic"}, "notes_on_the_results": {"notes": ["Within 1.5 eV of the Fermi level the density of states, per eV and atom and averaged over about 0.1 eV, is highest (1.74) at −1.15 eV. It stays above half of that from −1.48 to +0.03 eV. Within 1.5 eV of the Fermi level it is lowest (0.66) at +0.45 eV."]}, "run_times": {"this_property": ["Our DFT code, r²SCAN single point with density of states (16 atoms, 9×9×9 k-mesh, 17×17×17 k-mesh for the density of states, spin-polarised): 81 s on 16 vCPUs (AMD EPYC)."]}}